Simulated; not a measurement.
{"material": "amorphous TbYO₃ on GaN", "family": "amorphous insulators on GaN and silicon carbide", "design": {"channel": "GaN", "host": "Tb", "guest": "Y", "share": 0.5, "nitrogen": 0}, "what": "one periodic stack of amorphous TbYO₃ and GaN(0001), with two interfaces", "formula": "Ga120Tb20Y20H18N120O69", "method": "Quenched from the melt with the learned potential PET-MAD, and partly relaxed in r²SCAN (our DFT code) with the channel's inner planes held. The barriers use this stack's line-up, HSE06 edges for the channel, and dielectric-dependent PBE0 edges for the vibrating glass. The channel is two mirrored halves, whose backs are capped with hydrogen and face each other across a gap.", "check_against_measurements": {"summary": "Barriers for holes were compared with 18 photoemission values from three groups, mostly of simple oxides on GaN. A change of insulator within one group's values was 0.63 eV off, against 1.03 eV for predicting no change, but among the metal oxides alone it was hardly better than predicting no change. Barriers for electrons failed the same check (1.6 eV off, no better than no change), and oxynitrides, the interface's own dipole and the other properties are unchecked.", "properties": {"barrier for holes": {"bar": "missed, with an error in a change of 0.63 eV, where 0.5 was allowed and predicting no change gives 1.03", "least_change_taken_as_resolved": "0.65 eV"}}, "failed": {"barrier for electrons": "an error in a change of 1.63 eV, against a bar of 0.50 and 1.60 for predicting no change"}}, "known_limit": "Against 12 measured cases on GaN and SiC, ten of this method's conduction edges were within about 0.8 eV, as often high as low. MgO's was about 3 eV too low, and that of an oxide of Al and Ti 1.5 eV too high. So a change in the barrier for electrons between insulators was no better than predicting none. Where our DFT code holds a lanthanide's 4f shell in the core, it uses pslibrary's PAW files with an added f projector. That projector was set by agreement with VASP, so a repeat in VASP isn't wholly independent.", "caveats": ["The learned potential treated Tb as Y. DFT has Tb with its 4f shell in the core, so the edges leave out any 4f levels.", "By our own rule, a cell is partly crystallised if its cations' strongest Bragg peak is over half a perfect crystal's. Glassy ones have 0.15 to 0.4 of it, and some lie between.", "The hybrid's gaps of these glasses can miss those of real films by about 2 eV either way. Silica's is 9.9 eV against a measured 8.9 (Afanas'ev and Stesmans, 2000), and MgO's barriers on GaN are 2.3 eV for holes and 0.1 for electrons, against a measured 1.2 and 2.8 (Supardan and colleagues, 2019)."], "quench_ps": 13.8, "partly_crystallised": false, "strongest_bragg_peak_of_the_cations": 0.268, "barriers_ev": {"electrons": 1.42, "holes": 1.053}, "r2scan_gap_at_one_k_point_ev": 2.311, "largest_force_left_ev_angstrom": 0.063, "structure_from_learned_potential": {"lattice_angstrom": [[9.567, 5.524, 0.0], [-9.567, 5.524, 0.0], [0.0, 0.0, 45.956]], "sites_fractional": [["Ga", 0.004, 0.5126, 0.6106], ["Ga", 0.1686, 0.8397, 0.6086], ["Ga", 0.0107, 0.007, 0.6102], ["Ga", 0.169, 0.3394, 0.6127], ["Ga", 0.3328, 0.6694, 0.6106], ["Ga", 0.3393, 0.1728, 0.6132], ["Ga", 0.5046, 0.5081, 0.6126], ["Ga", 0.6629, 0.8319, 0.6097], ["Ga", 0.5005, 0.0015, 0.6022], ["Ga", 0.6714, 0.3384, 0.6109], ["Ga", 0.8377, 0.683, 0.6109], ["Ga", 0.8343, 0.1651, 0.6121], ["N", 0.1704, 0.6732, 0.5955], ["N", 0.3378, 0.009, 0.5957], ["N", 0.1753, 0.1762, 0.5972], ["N", 0.3354, 0.5036, 0.5974], ["N", 0.4988, 0.8346, 0.5951], ["N", 0.5039, 0.3391, 0.5979], ["N", 0.6656, 0.6694, 0.5957], ["N", 0.8359, 0.0008, 0.5975], ["N", 0.6704, 0.1692, 0.5969], ["N", 0.8352, 0.5092, 0.5973], ["N", 0.0044, 0.8407, 0.595], ["N", 0.9989, 0.3372, 0.5984], ["Ga", 0.167, 0.6671, 0.5537], ["Ga", 0.3319, 0.0016, 0.553], ["Ga", 0.1683, 0.1685, 0.5547], ["Ga", 0.3338, 0.4998, 0.5548], ["Ga", 0.4996, 0.8313, 0.5527], ["Ga", 0.5001, 0.3343, 0.5551], ["Ga", 0.6662, 0.6661, 0.554], ["Ga", 0.834, 0.9999, 0.5546], ["Ga", 0.6696, 0.1692, 0.5534], ["Ga", 0.8339, 0.5019, 0.5546], ["Ga", 0.9997, 0.8339, 0.5534], ["Ga", 0.0006, 0.3341, 0.5551], ["N", 0.0, 0.5, 0.5401], ["N", 0.1667, 0.8333, 0.5401], ["N", 0.0, 0.0, 0.5401], ["N", 0.1667, 0.3333, 0.5401], ["N", 0.3333, 0.6667, 0.5401], ["N", 0.3333, 0.1667, 0.5401], ["N", 0.5, 0.5, 0.5401], ["N", 0.6667, 0.8333, 0.5401], ["N", 0.5, 0.0, 0.5401], ["N", 0.6667, 0.3333, 0.5401], ["N", 0.8333, 0.6667, 0.5401], ["N", 0.8333, 0.1667, 0.5401], ["Ga", 0.0, 0.5, 0.4975], ["Ga", 0.1667, 0.8333, 0.4975], ["Ga", 0.0, 0.0, 0.4975], ["Ga", 0.1667, 0.3333, 0.4975], ["Ga", 0.3333, 0.6667, 0.4975], ["Ga", 0.3333, 0.1667, 0.4975], ["Ga", 0.5, 0.5, 0.4975], ["Ga", 0.6667, 0.8333, 0.4975], ["Ga", 0.5, 0.0, 0.4975], ["Ga", 0.6667, 0.3333, 0.4975], ["Ga", 0.8333, 0.6667, 0.4975], ["Ga", 0.8333, 0.1667, 0.4975], ["N", 0.1667, 0.6667, 0.4836], ["N", 0.3333, 1.0, 0.4836], ["N", 0.1667, 0.1667, 0.4836], ["N", 0.3333, 0.5, 0.4836], ["N", 0.5, 0.8333, 0.4836], ["N", 0.5, 0.3333, 0.4836], ["N", 0.6667, 0.6667, 0.4836], ["N", 0.8333, 1.0, 0.4836], ["N", 0.6667, 0.1667, 0.4836], ["N", 0.8333, 0.5, 0.4836], ["N", 0.0, 0.8333, 0.4836], ["N", 1.0, 0.3333, 0.4836], ["Ga", 0.1667, 0.6667, 0.441], ["Ga", 0.3333, 1.0, 0.441], ["Ga", 0.1667, 0.1667, 0.441], ["Ga", 0.3333, 0.5, 0.441], ["Ga", 0.5, 0.8333, 0.441], ["Ga", 0.5, 0.3333, 0.441], ["Ga", 0.6667, 0.6667, 0.441], ["Ga", 0.8333, 1.0, 0.441], ["Ga", 0.6667, 0.1667, 0.441], ["Ga", 0.8333, 0.5, 0.441], ["Ga", 0.0, 0.8333, 0.441], ["Ga", 1.0, 0.3333, 0.441], ["N", 0.0, 0.5, 0.4271], ["N", 0.1667, 0.8333, 0.4271], ["N", 0.0, 0.0, 0.4271], ["N", 0.1667, 0.3333, 0.4271], ["N", 0.3333, 0.6667, 0.4271], ["N", 0.3333, 0.1667, 0.4271], ["N", 0.5, 0.5, 0.4271], ["N", 0.6667, 0.8333, 0.4271], ["N", 0.5, 0.0, 0.4271], ["N", 0.6667, 0.3333, 0.4271], ["N", 0.8333, 0.6667, 0.4271], ["N", 0.8333, 0.1667, 0.4271], ["Ga", 0.0, 0.5, 0.3845], ["Ga", 0.1667, 0.8333, 0.3845], ["Ga", 0.0, 0.0, 0.3845], ["Ga", 0.1667, 0.3333, 0.3845], ["Ga", 0.3333, 0.6667, 0.3845], ["Ga", 0.3333, 0.1667, 0.3845], ["Ga", 0.5, 0.5, 0.3845], ["Ga", 0.6667, 0.8333, 0.3845], ["Ga", 0.5, 0.0, 0.3845], ["Ga", 0.6667, 0.3333, 0.3845], ["Ga", 0.8333, 0.6667, 0.3845], ["Ga", 0.8333, 0.1667, 0.3845], ["N", 0.1667, 0.6667, 0.3705], ["N", 0.3333, 1.0, 0.3705], ["N", 0.1667, 0.1667, 0.3705], ["N", 0.3333, 0.5, 0.3705], ["N", 0.5, 0.8333, 0.3705], ["N", 0.5, 0.3333, 0.3705], ["N", 0.6667, 0.6667, 0.3705], ["N", 0.8333, 1.0, 0.3705], ["N", 0.6667, 0.1667, 0.3705], ["N", 0.8333, 0.5, 0.3705], ["N", 0.0, 0.8333, 0.3705], ["N", 1.0, 0.3333, 0.3705], ["H", 0.3333, 1.0, 0.3484], ["H", 0.1667, 0.1667, 0.3484], ["H", 0.3333, 0.5, 0.3484], ["H", 0.5, 0.8333, 0.3484], ["H", 0.6667, 0.6667, 0.3484], ["H", 0.6667, 0.1667, 0.3484], ["H", 0.8333, 0.5, 0.3484], ["H", 0.0, 0.8333, 0.3484], ["H", 1.0, 0.3333, 0.3484], ["Ga", 0.9999, 0.4959, 0.0069], ["Ga", 0.162, 0.8294, 0.9997], ["Ga", 0.9973, 0.9985, 0.9988], ["Ga", 0.1651, 0.3299, 0.9971], ["Ga", 0.3321, 0.6646, 0.9978], ["Ga", 0.3282, 0.1541, 0.0021], ["Ga", 0.4944, 0.4922, 0.9993], ["Ga", 0.6648, 0.8249, 0.9998], ["Ga", 0.4933, 0.9917, 0.0001], ["Ga", 0.6611, 0.3264, 0.0074], ["Ga", 0.8286, 0.6634, 0.9984], ["Ga", 0.8211, 0.1536, 0.9982], ["N", 0.1643, 0.6632, 0.0143], ["N", 0.3287, 0.9896, 0.0158], ["N", 0.1641, 0.1654, 0.0136], ["N", 0.3287, 0.4951, 0.0128], ["N", 0.4983, 0.8274, 0.0139], ["N", 0.4954, 0.3271, 0.0149], ["N", 0.6616, 0.6561, 0.0141], ["N", 0.8298, 0.9947, 0.014], ["N", 0.6613, 0.1605, 0.0145], ["N", 0.8308, 0.4958, 0.0134], ["N", 0.9939, 0.8293, 0.0136], ["N", 0.9944, 0.3248, 0.0122], ["Ga", 0.1692, 0.6688, 0.057], ["Ga", 0.3329, 0.9984, 0.0571], ["Ga", 0.1656, 0.1664, 0.056], ["Ga", 0.3326, 0.4997, 0.0555], ["Ga", 0.5, 0.8321, 0.056], ["Ga", 0.4976, 0.3331, 0.0575], ["Ga", 0.6659, 0.6656, 0.0562], ["Ga", 0.8331, 0.9986, 0.056], ["Ga", 0.6661, 0.1636, 0.0573], ["Ga", 0.8333, 0.5017, 0.0578], ["Ga", 0.9995, 0.8336, 0.0559], ["Ga", 0.9997, 0.3299, 0.0564], ["N", 0.0, 0.5, 0.0704], ["N", 0.1667, 0.8333, 0.0704], ["N", 0.0, 0.0, 0.0704], ["N", 0.1667, 0.3333, 0.0704], ["N", 0.3333, 0.6667, 0.0704], ["N", 0.3333, 0.1667, 0.0704], ["N", 0.5, 0.5, 0.0704], ["N", 0.6667, 0.8333, 0.0704], ["N", 0.5, 0.0, 0.0704], ["N", 0.6667, 0.3333, 0.0704], ["N", 0.8333, 0.6667, 0.0704], ["N", 0.8333, 0.1667, 0.0704], ["Ga", 0.0, 0.5, 0.113], ["Ga", 0.1667, 0.8333, 0.113], ["Ga", 0.0, 0.0, 0.113], ["Ga", 0.1667, 0.3333, 0.113], ["Ga", 0.3333, 0.6667, 0.113], ["Ga", 0.3333, 0.1667, 0.113], ["Ga", 0.5, 0.5, 0.113], ["Ga", 0.6667, 0.8333, 0.113], ["Ga", 0.5, 0.0, 0.113], ["Ga", 0.6667, 0.3333, 0.113], ["Ga", 0.8333, 0.6667, 0.113], ["Ga", 0.8333, 0.1667, 0.113], ["N", 0.1667, 0.6667, 0.127], ["N", 0.3333, 1.0, 0.127], ["N", 0.1667, 0.1667, 0.127], ["N", 0.3333, 0.5, 0.127], ["N", 0.5, 0.8333, 0.127], ["N", 0.5, 0.3333, 0.127], ["N", 0.6667, 0.6667, 0.127], ["N", 0.8333, 1.0, 0.127], ["N", 0.6667, 0.1667, 0.127], ["N", 0.8333, 0.5, 0.127], ["N", 0.0, 0.8333, 0.127], ["N", 1.0, 0.3333, 0.127], ["Ga", 0.1667, 0.6667, 0.1695], ["Ga", 0.3333, 1.0, 0.1695], ["Ga", 0.1667, 0.1667, 0.1695], ["Ga", 0.3333, 0.5, 0.1695], ["Ga", 0.5, 0.8333, 0.1695], ["Ga", 0.5, 0.3333, 0.1695], ["Ga", 0.6667, 0.6667, 0.1695], ["Ga", 0.8333, 1.0, 0.1695], ["Ga", 0.6667, 0.1667, 0.1695], ["Ga", 0.8333, 0.5, 0.1695], ["Ga", 0.0, 0.8333, 0.1695], ["Ga", 1.0, 0.3333, 0.1695], ["N", 0.0, 0.5, 0.1835], ["N", 0.1667, 0.8333, 0.1835], ["N", 0.0, 0.0, 0.1835], ["N", 0.1667, 0.3333, 0.1835], ["N", 0.3333, 0.6667, 0.1835], ["N", 0.3333, 0.1667, 0.1835], ["N", 0.5, 0.5, 0.1835], ["N", 0.6667, 0.8333, 0.1835], ["N", 0.5, 0.0, 0.1835], ["N", 0.6667, 0.3333, 0.1835], ["N", 0.8333, 0.6667, 0.1835], ["N", 0.8333, 0.1667, 0.1835], ["Ga", 0.0, 0.5, 0.2261], ["Ga", 0.1667, 0.8333, 0.2261], ["Ga", 0.0, 0.0, 0.2261], ["Ga", 0.1667, 0.3333, 0.2261], ["Ga", 0.3333, 0.6667, 0.2261], ["Ga", 0.3333, 0.1667, 0.2261], ["Ga", 0.5, 0.5, 0.2261], ["Ga", 0.6667, 0.8333, 0.2261], ["Ga", 0.5, 0.0, 0.2261], ["Ga", 0.6667, 0.3333, 0.2261], ["Ga", 0.8333, 0.6667, 0.2261], ["Ga", 0.8333, 0.1667, 0.2261], ["N", 0.1667, 0.6667, 0.24], ["N", 0.3333, 1.0, 0.24], ["N", 0.1667, 0.1667, 0.24], ["N", 0.3333, 0.5, 0.24], ["N", 0.5, 0.8333, 0.24], ["N", 0.5, 0.3333, 0.24], ["N", 0.6667, 0.6667, 0.24], ["N", 0.8333, 1.0, 0.24], ["N", 0.6667, 0.1667, 0.24], ["N", 0.8333, 0.5, 0.24], ["N", 0.0, 0.8333, 0.24], ["N", 1.0, 0.3333, 0.24], ["H", 0.3333, 1.0, 0.2622], ["H", 0.1667, 0.1667, 0.2622], ["H", 0.3333, 0.5, 0.2622], ["H", 0.5, 0.8333, 0.2622], ["H", 0.6667, 0.6667, 0.2622], ["H", 0.6667, 0.1667, 0.2622], ["H", 0.8333, 0.5, 0.2622], ["H", 0.0, 0.8333, 0.2622], ["H", 1.0, 0.3333, 0.2622], ["O", 0.6639, 0.7986, 0.9607], ["Y", 0.4835, 0.6887, 0.6807], ["O", 0.3122, 0.661, 0.9591], ["O", 0.3157, 0.4008, 0.8992], ["O", 0.6227, 0.6814, 0.7723], ["O", 0.2376, 0.5541, 0.8702], ["O", 0.7901, 0.1287, 0.9596], ["Y", 0.5679, 0.8086, 0.8044], ["Tb", 0.8393, 0.9472, 0.8662], ["O", 0.6855, 0.3304, 0.6505], ["Y", 0.9061, 0.1756, 0.8058], ["Y", 0.9387, 0.6503, 0.7346], ["Tb", 0.829, 0.652, 0.8678], ["O", 0.3338, 0.1326, 0.9635], ["O", 0.2881, 0.2333, 0.8517], ["O", 0.7156, 0.0048, 0.8298], ["O", 0.7779, 0.5074, 0.8317], ["O", 0.3762, 0.974, 0.6946], ["O", 0.8982, 0.0133, 0.7723], ["O", 0.7522, 0.6593, 0.7155], ["O", 0.0153, 0.102, 0.8337], ["Tb", 0.2332, 0.5348, 0.7442], ["O", 0.6767, 0.7234, 0.8376], ["Y", 0.6155, 0.5244, 0.8063], ["O", 0.1587, 0.3265, 0.9558], ["O", 0.1431, 0.8642, 0.9016], ["O", 0.3175, 0.7054, 0.7129], ["Y", 0.2045, 0.7401, 0.8709], ["Tb", 0.7425, 0.5315, 0.6738], ["O", 0.7307, 0.457, 0.7643], ["Tb", 0.7687, 0.8409, 0.7393], ["O", 0.4017, 0.4886, 0.8235], ["Y", 0.8335, 0.9575, 0.6695], ["O", 0.0078, 0.3643, 0.8351], ["O", 0.0403, 0.091, 0.8938], ["O", 0.8334, 0.7206, 0.6494], ["O", 0.4105, 0.8806, 0.8998], ["Tb", 0.1785, 0.0227, 0.8691], ["Y", 0.2937, 0.2535, 0.8044], ["Tb", 0.4715, 0.9244, 0.7301], ["Tb", 0.5533, 0.0011, 0.8637], ["O", 0.4476, 0.3342, 0.7698], ["O", 0.6369, 0.8328, 0.6489], ["O", 0.5153, 0.2883, 0.8193], ["O", 0.0323, 0.529, 0.7565], ["O", 0.7219, 0.0066, 0.8951], ["O", 0.8147, 0.7868, 0.9022], ["Y", 0.558, 0.4857, 0.7373], ["Y", 0.2323, 0.5434, 0.8184], ["O", 0.6237, 0.1629, 0.7282], ["O", 0.0148, 0.337, 0.9031], ["Tb", 0.5777, 0.8929, 0.9323], ["O", 0.484, 0.4565, 0.9597], ["O", 0.3378, 0.6856, 0.6501], ["O", 0.0237, 0.3123, 0.7182], ["Tb", 0.9523, 0.1541, 0.9321], ["Y", 0.2449, 0.5271, 0.9229], ["Tb", 0.9225, 0.5244, 0.7987], ["Y", 0.8837, 0.3734, 0.8729], ["O", 0.0226, 0.5393, 0.6504], ["O", 0.8702, 0.4642, 0.7026], ["O", 0.9432, 0.982, 0.7109], ["O", 0.1493, 0.8265, 0.9607], ["Y", 0.5758, 0.2234, 0.7794], ["O", 0.1285, 0.6708, 0.8228], ["O", 0.3376, 0.6818, 0.7806], ["Y", 0.9815, 0.3511, 0.6719], ["O", 0.822, 0.6495, 0.9587], ["O", 0.5118, 0.5225, 0.6531], ["O", 0.9823, 0.8515, 0.8483], ["O", 0.8345, 0.1518, 0.653], ["O", 0.3873, 0.5031, 0.7147], ["Tb", 0.4712, 0.6056, 0.868], ["O", 0.1857, 0.8697, 0.647], ["O", 0.03, 0.0259, 0.6497], ["O", 0.5461, 0.3714, 0.6984], ["Tb", 0.536, 0.1852, 0.6836], ["O", 0.4884, 0.6789, 0.9118], ["Y", 0.138, 0.2956, 0.8684], ["O", 0.6073, 0.5099, 0.8859], ["Tb", 0.8445, 0.3269, 0.7383], ["O", 0.9477, 0.7285, 0.7794], ["O", 0.4285, 0.7693, 0.8393], ["O", 0.4834, 0.9819, 0.779], ["Tb", 0.0771, 0.1654, 0.7386], ["O", 0.2344, 0.1776, 0.7109], ["Tb", 0.2828, 0.8733, 0.8027], ["Y", 0.337, 0.3435, 0.6785], ["O", 0.972, 0.5858, 0.8839], ["O", 0.0832, 0.7944, 0.7057], ["Tb", 0.9844, 0.8321, 0.9351], ["O", 0.1491, 0.3238, 0.7796], ["O", 0.2044, 0.0235, 0.7938], ["O", 0.8003, 0.2771, 0.7856], ["O", 0.3545, 0.1764, 0.6537], ["Tb", 0.1594, 0.9918, 0.6823], ["Y", 0.3229, 0.2779, 0.9356], ["Tb", 0.9853, 0.9109, 0.8032], ["O", 0.4896, 0.9837, 0.9609], ["Tb", 0.1943, 0.7267, 0.676], ["O", 0.6579, 0.2268, 0.8718], ["Y", 0.5053, 0.2969, 0.868], ["Y", 0.6381, 0.6246, 0.9318], ["O", 0.0028, 0.012, 0.9587], ["Y", 0.3271, 0.9725, 0.9328], ["O", 0.364, 0.1528, 0.9028], ["O", 0.6268, 0.8692, 0.7121], ["O", 0.3245, 0.9542, 0.8467], ["O", 0.1669, 0.3527, 0.6531]]}, "structure_after_r2scan": {"lattice_angstrom": [[9.567, 5.524, 0.0], [-9.567, 5.524, 0.0], [0.0, 0.0, 45.956]], "sites_fractional": [["Ga", 0.0043, 0.5143, 0.6104], ["Ga", 0.1682, 0.841, 0.609], ["Ga", 0.008, 0.0065, 0.6105], ["Ga", 0.1714, 0.3405, 0.6124], ["Ga", 0.3337, 0.6709, 0.6105], ["Ga", 0.3397, 0.174, 0.6129], ["Ga", 0.5049, 0.5102, 0.6122], ["Ga", 0.6666, 0.8351, 0.6097], ["Ga", 0.5012, 0.0022, 0.6023], ["Ga", 0.6723, 0.3407, 0.6108], ["Ga", 0.8378, 0.6811, 0.6106], ["Ga", 0.8358, 0.1699, 0.6116], ["N", 0.1712, 0.6752, 0.5956], ["N", 0.3382, 0.0097, 0.5958], ["N", 0.1745, 0.1756, 0.5974], ["N", 0.3358, 0.5053, 0.597], ["N", 0.5007, 0.8358, 0.5953], ["N", 0.5045, 0.3409, 0.5978], ["N", 0.6672, 0.6716, 0.5957], ["N", 0.8366, 0.0047, 0.5972], ["N", 0.6706, 0.1708, 0.5967], ["N", 0.836, 0.5091, 0.5966], ["N", 0.0042, 0.8418, 0.595], ["N", 0.0018, 0.3402, 0.5983], ["Ga", 0.1672, 0.6675, 0.5539], ["Ga", 0.3319, 0.0016, 0.5532], ["Ga", 0.168, 0.1683, 0.5549], ["Ga", 0.3338, 0.5, 0.5547], ["Ga", 0.4999, 0.8314, 0.5529], ["Ga", 0.5001, 0.3347, 0.5551], ["Ga", 0.6664, 0.6663, 0.5541], ["Ga", 0.8342, 0.0005, 0.5546], ["Ga", 0.6695, 0.1693, 0.5534], ["Ga", 0.834, 0.5019, 0.5544], ["Ga", 0.9997, 0.8341, 0.5536], ["Ga", 0.0011, 0.3347, 0.5551], ["N", 0.0, 0.5, 0.5401], ["N", 0.1667, 0.8333, 0.5401], ["N", 0.0, 0.0, 0.5401], ["N", 0.1667, 0.3333, 0.5401], ["N", 0.3333, 0.6667, 0.5401], ["N", 0.3333, 0.1667, 0.5401], ["N", 0.5, 0.5, 0.5401], ["N", 0.6667, 0.8333, 0.5401], ["N", 0.5, 0.0, 0.5401], ["N", 0.6667, 0.3333, 0.5401], ["N", 0.8333, 0.6667, 0.5401], ["N", 0.8333, 0.1667, 0.5401], ["Ga", 0.0, 0.5, 0.4975], ["Ga", 0.1667, 0.8333, 0.4975], ["Ga", 0.0, 0.0, 0.4975], ["Ga", 0.1667, 0.3333, 0.4975], ["Ga", 0.3333, 0.6667, 0.4975], ["Ga", 0.3333, 0.1667, 0.4975], ["Ga", 0.5, 0.5, 0.4975], ["Ga", 0.6667, 0.8333, 0.4975], ["Ga", 0.5, 0.0, 0.4975], ["Ga", 0.6667, 0.3333, 0.4975], ["Ga", 0.8333, 0.6667, 0.4975], ["Ga", 0.8333, 0.1667, 0.4975], ["N", 0.1667, 0.6667, 0.4836], ["N", 0.3333, 1.0, 0.4836], ["N", 0.1667, 0.1667, 0.4836], ["N", 0.3333, 0.5, 0.4836], ["N", 0.5, 0.8333, 0.4836], ["N", 0.5, 0.3333, 0.4836], ["N", 0.6667, 0.6667, 0.4836], ["N", 0.8333, 1.0, 0.4836], ["N", 0.6667, 0.1667, 0.4836], ["N", 0.8333, 0.5, 0.4836], ["N", 0.0, 0.8333, 0.4836], ["N", 1.0, 0.3333, 0.4836], ["Ga", 0.1667, 0.6667, 0.441], ["Ga", 0.3333, 1.0, 0.441], ["Ga", 0.1667, 0.1667, 0.441], ["Ga", 0.3333, 0.5, 0.441], ["Ga", 0.5, 0.8333, 0.441], ["Ga", 0.5, 0.3333, 0.441], ["Ga", 0.6667, 0.6667, 0.441], ["Ga", 0.8333, 1.0, 0.441], ["Ga", 0.6667, 0.1667, 0.441], ["Ga", 0.8333, 0.5, 0.441], ["Ga", 0.0, 0.8333, 0.441], ["Ga", 1.0, 0.3333, 0.441], ["N", 0.0, 0.5, 0.4271], ["N", 0.1667, 0.8333, 0.4271], ["N", 0.0, 0.0, 0.4271], ["N", 0.1667, 0.3333, 0.4271], ["N", 0.3333, 0.6667, 0.4271], ["N", 0.3333, 0.1667, 0.4271], ["N", 0.5, 0.5, 0.4271], ["N", 0.6667, 0.8333, 0.4271], ["N", 0.5, 0.0, 0.4271], ["N", 0.6667, 0.3333, 0.4271], ["N", 0.8333, 0.6667, 0.4271], ["N", 0.8333, 0.1667, 0.4271], ["Ga", 0.0, 0.5, 0.3845], ["Ga", 0.1667, 0.8333, 0.3845], ["Ga", 0.0, 0.0, 0.3845], ["Ga", 0.1667, 0.3333, 0.3845], ["Ga", 0.3333, 0.6667, 0.3845], ["Ga", 0.3333, 0.1667, 0.3845], ["Ga", 0.5, 0.5, 0.3845], ["Ga", 0.6667, 0.8333, 0.3845], ["Ga", 0.5, 0.0, 0.3845], ["Ga", 0.6667, 0.3333, 0.3845], ["Ga", 0.8333, 0.6667, 0.3845], ["Ga", 0.8333, 0.1667, 0.3845], ["N", 0.1667, 0.6667, 0.3705], ["N", 0.3333, 1.0, 0.3705], ["N", 0.1667, 0.1667, 0.3705], ["N", 0.3333, 0.5, 0.3705], ["N", 0.5, 0.8333, 0.3705], ["N", 0.5, 0.3333, 0.3705], ["N", 0.6667, 0.6667, 0.3705], ["N", 0.8333, 1.0, 0.3705], ["N", 0.6667, 0.1667, 0.3705], ["N", 0.8333, 0.5, 0.3705], ["N", 0.0, 0.8333, 0.3705], ["N", 1.0, 0.3333, 0.3705], ["H", 0.3333, 1.0, 0.3484], ["H", 0.1667, 0.1667, 0.3484], ["H", 0.3333, 0.5, 0.3484], ["H", 0.5, 0.8333, 0.3484], ["H", 0.6667, 0.6667, 0.3484], ["H", 0.6667, 0.1667, 0.3484], ["H", 0.8333, 0.5, 0.3484], ["H", 0.0, 0.8333, 0.3484], ["H", 1.0, 0.3333, 0.3484], ["Ga", 0.0014, 0.496, 0.0065], ["Ga", 0.1639, 0.8294, 0.9999], ["Ga", 0.9993, 0.9989, 0.9989], ["Ga", 0.1668, 0.3297, 0.9968], ["Ga", 0.332, 0.6634, 0.9979], ["Ga", 0.3312, 0.1539, 0.0016], ["Ga", 0.4944, 0.4908, 0.9991], ["Ga", 0.6661, 0.8238, 0.9998], ["Ga", 0.4945, 0.9904, 0.9999], ["Ga", 0.6619, 0.3261, 0.0072], ["Ga", 0.8304, 0.6632, 0.9983], ["Ga", 0.822, 0.1527, 0.9982], ["N", 0.1652, 0.6633, 0.0146], ["N", 0.3306, 0.9896, 0.0158], ["N", 0.1671, 0.1655, 0.0134], ["N", 0.3296, 0.4945, 0.013], ["N", 0.4994, 0.826, 0.0139], ["N", 0.4965, 0.3269, 0.015], ["N", 0.6626, 0.6546, 0.0141], ["N", 0.8313, 0.994, 0.0141], ["N", 0.6622, 0.1601, 0.0144], ["N", 0.832, 0.4953, 0.0136], ["N", 0.9954, 0.8294, 0.0136], ["N", 0.9956, 0.3245, 0.0121], ["Ga", 0.1691, 0.6689, 0.0569], ["Ga", 0.3332, 0.9985, 0.057], ["Ga", 0.1662, 0.1666, 0.0558], ["Ga", 0.3326, 0.4995, 0.0554], ["Ga", 0.5, 0.8319, 0.0559], ["Ga", 0.4977, 0.3332, 0.0574], ["Ga", 0.6659, 0.6653, 0.056], ["Ga", 0.8331, 0.9983, 0.056], ["Ga", 0.6659, 0.1635, 0.0571], ["Ga", 0.8335, 0.5017, 0.0576], ["Ga", 0.9996, 0.8337, 0.0558], ["Ga", 1.0, 0.3298, 0.0561], ["N", 0.0, 0.5, 0.0704], ["N", 0.1667, 0.8333, 0.0704], ["N", 0.0, 0.0, 0.0704], ["N", 0.1667, 0.3333, 0.0704], ["N", 0.3333, 0.6667, 0.0704], ["N", 0.3333, 0.1667, 0.0704], ["N", 0.5, 0.5, 0.0704], ["N", 0.6667, 0.8333, 0.0704], ["N", 0.5, 0.0, 0.0704], ["N", 0.6667, 0.3333, 0.0704], ["N", 0.8333, 0.6667, 0.0704], ["N", 0.8333, 0.1667, 0.0704], ["Ga", 0.0, 0.5, 0.113], ["Ga", 0.1667, 0.8333, 0.113], ["Ga", 0.0, 0.0, 0.113], ["Ga", 0.1667, 0.3333, 0.113], ["Ga", 0.3333, 0.6667, 0.113], ["Ga", 0.3333, 0.1667, 0.113], ["Ga", 0.5, 0.5, 0.113], ["Ga", 0.6667, 0.8333, 0.113], ["Ga", 0.5, 0.0, 0.113], ["Ga", 0.6667, 0.3333, 0.113], ["Ga", 0.8333, 0.6667, 0.113], ["Ga", 0.8333, 0.1667, 0.113], ["N", 0.1667, 0.6667, 0.127], ["N", 0.3333, 1.0, 0.127], ["N", 0.1667, 0.1667, 0.127], ["N", 0.3333, 0.5, 0.127], ["N", 0.5, 0.8333, 0.127], ["N", 0.5, 0.3333, 0.127], ["N", 0.6667, 0.6667, 0.127], ["N", 0.8333, 1.0, 0.127], ["N", 0.6667, 0.1667, 0.127], ["N", 0.8333, 0.5, 0.127], ["N", 0.0, 0.8333, 0.127], ["N", 1.0, 0.3333, 0.127], ["Ga", 0.1667, 0.6667, 0.1695], ["Ga", 0.3333, 1.0, 0.1695], ["Ga", 0.1667, 0.1667, 0.1695], ["Ga", 0.3333, 0.5, 0.1695], ["Ga", 0.5, 0.8333, 0.1695], ["Ga", 0.5, 0.3333, 0.1695], ["Ga", 0.6667, 0.6667, 0.1695], ["Ga", 0.8333, 1.0, 0.1695], ["Ga", 0.6667, 0.1667, 0.1695], ["Ga", 0.8333, 0.5, 0.1695], ["Ga", 0.0, 0.8333, 0.1695], ["Ga", 1.0, 0.3333, 0.1695], ["N", 0.0, 0.5, 0.1835], ["N", 0.1667, 0.8333, 0.1835], ["N", 0.0, 0.0, 0.1835], ["N", 0.1667, 0.3333, 0.1835], ["N", 0.3333, 0.6667, 0.1835], ["N", 0.3333, 0.1667, 0.1835], ["N", 0.5, 0.5, 0.1835], ["N", 0.6667, 0.8333, 0.1835], ["N", 0.5, 0.0, 0.1835], ["N", 0.6667, 0.3333, 0.1835], ["N", 0.8333, 0.6667, 0.1835], ["N", 0.8333, 0.1667, 0.1835], ["Ga", 0.0, 0.5, 0.2261], ["Ga", 0.1667, 0.8333, 0.2261], ["Ga", 0.0, 0.0, 0.2261], ["Ga", 0.1667, 0.3333, 0.2261], ["Ga", 0.3333, 0.6667, 0.2261], ["Ga", 0.3333, 0.1667, 0.2261], ["Ga", 0.5, 0.5, 0.2261], ["Ga", 0.6667, 0.8333, 0.2261], ["Ga", 0.5, 0.0, 0.2261], ["Ga", 0.6667, 0.3333, 0.2261], ["Ga", 0.8333, 0.6667, 0.2261], ["Ga", 0.8333, 0.1667, 0.2261], ["N", 0.1667, 0.6667, 0.24], ["N", 0.3333, 1.0, 0.24], ["N", 0.1667, 0.1667, 0.24], ["N", 0.3333, 0.5, 0.24], ["N", 0.5, 0.8333, 0.24], ["N", 0.5, 0.3333, 0.24], ["N", 0.6667, 0.6667, 0.24], ["N", 0.8333, 1.0, 0.24], ["N", 0.6667, 0.1667, 0.24], ["N", 0.8333, 0.5, 0.24], ["N", 0.0, 0.8333, 0.24], ["N", 1.0, 0.3333, 0.24], ["H", 0.3333, 1.0, 0.2622], ["H", 0.1667, 0.1667, 0.2622], ["H", 0.3333, 0.5, 0.2622], ["H", 0.5, 0.8333, 0.2622], ["H", 0.6667, 0.6667, 0.2622], ["H", 0.6667, 0.1667, 0.2622], ["H", 0.8333, 0.5, 0.2622], ["H", 0.0, 0.8333, 0.2622], ["H", 1.0, 0.3333, 0.2622], ["O", 0.6687, 0.795, 0.9611], ["Y", 0.4888, 0.6921, 0.6795], ["O", 0.3018, 0.6498, 0.9596], ["O", 0.3235, 0.3966, 0.8997], ["O", 0.656, 0.688, 0.7734], ["O", 0.245, 0.5409, 0.8689], ["O", 0.7888, 0.1237, 0.9598], ["Y", 0.5763, 0.7865, 0.8069], ["Tb", 0.845, 0.941, 0.8666], ["O", 0.6891, 0.3329, 0.6502], ["Y", 0.9076, 0.1682, 0.8063], ["Y", 0.9558, 0.6515, 0.7383], ["Tb", 0.8434, 0.6499, 0.8692], ["O", 0.3491, 0.1347, 0.9633], ["O", 0.2992, 0.2411, 0.8514], ["O", 0.7194, 0.995, 0.829], ["O", 0.7922, 0.501, 0.8335], ["O", 0.3799, 0.9704, 0.6929], ["O", 0.9077, 0.0165, 0.7719], ["O", 0.7733, 0.6619, 0.7174], ["O", 0.0155, 0.0992, 0.8357], ["Tb", 0.2489, 0.537, 0.7446], ["O", 0.6977, 0.7215, 0.8383], ["Y", 0.6375, 0.5204, 0.8063], ["O", 0.1592, 0.3226, 0.9558], ["O", 0.15, 0.8611, 0.901], ["O", 0.3256, 0.707, 0.7127], ["Y", 0.2183, 0.7359, 0.8703], ["Tb", 0.773, 0.5347, 0.6754], ["O", 0.7533, 0.4712, 0.767], ["Tb", 0.7799, 0.8456, 0.7382], ["O", 0.4296, 0.5022, 0.8211], ["Y", 0.8311, 0.9812, 0.6717], ["O", 0.0073, 0.3636, 0.8337], ["O", 0.0526, 0.0872, 0.8951], ["O", 0.8378, 0.7109, 0.649], ["O", 0.4197, 0.8796, 0.8998], ["Tb", 0.1897, 0.0218, 0.8677], ["Y", 0.3118, 0.2621, 0.8041], ["Tb", 0.4762, 0.9281, 0.729], ["Tb", 0.5577, 0.9947, 0.8626], ["O", 0.4621, 0.334, 0.7683], ["O", 0.6471, 0.842, 0.649], ["O", 0.5256, 0.2871, 0.8188], ["O", 0.0452, 0.5215, 0.758], ["O", 0.7388, 0.0148, 0.8958], ["O", 0.8172, 0.7833, 0.9028], ["Y", 0.5738, 0.4924, 0.7371], ["Y", 0.2462, 0.539, 0.818], ["O", 0.6343, 0.1688, 0.7266], ["O", 0.0219, 0.3344, 0.9028], ["Tb", 0.5889, 0.895, 0.932], ["O", 0.4801, 0.4523, 0.9597], ["O", 0.3393, 0.6898, 0.6499], ["O", 0.0381, 0.3077, 0.7179], ["Tb", 0.9514, 0.1494, 0.9313], ["Y", 0.2497, 0.5213, 0.9232], ["Tb", 0.9401, 0.5106, 0.8013], ["Y", 0.8882, 0.369, 0.8729], ["O", 0.0182, 0.5416, 0.6503], ["O", 0.9028, 0.4752, 0.7042], ["O", 0.9569, 0.9907, 0.7107], ["O", 0.1558, 0.8302, 0.9609], ["Y", 0.581, 0.2208, 0.7777], ["O", 0.1461, 0.6644, 0.8239], ["O", 0.3595, 0.6816, 0.781], ["Y", 0.9971, 0.3609, 0.6721], ["O", 0.8281, 0.648, 0.9587], ["O", 0.5042, 0.5275, 0.6522], ["O", 0.9922, 0.8485, 0.8485], ["O", 0.8394, 0.168, 0.6527], ["O", 0.4043, 0.5112, 0.7148], ["Tb", 0.4784, 0.5955, 0.869], ["O", 0.1813, 0.8707, 0.6473], ["O", 0.0173, 0.0233, 0.65], ["O", 0.5609, 0.3821, 0.6978], ["Tb", 0.5361, 0.1877, 0.6826], ["O", 0.4933, 0.6756, 0.9127], ["Y", 0.1419, 0.29, 0.8687], ["O", 0.6184, 0.5044, 0.887], ["Tb", 0.8606, 0.3225, 0.7382], ["O", 0.0132, 0.7449, 0.7827], ["O", 0.4452, 0.7616, 0.8428], ["O", 0.4551, 0.9894, 0.7744], ["Tb", 0.0955, 0.1673, 0.7402], ["O", 0.2501, 0.1805, 0.711], ["Tb", 0.2612, 0.8683, 0.7998], ["Y", 0.3465, 0.3493, 0.6788], ["O", 0.9873, 0.5818, 0.8842], ["O", 0.0886, 0.7996, 0.7081], ["Tb", 0.9917, 0.8352, 0.9348], ["O", 0.1677, 0.332, 0.7806], ["O", 0.1975, 0.0336, 0.7957], ["O", 0.804, 0.2682, 0.7848], ["O", 0.3548, 0.179, 0.6534], ["Tb", 0.1505, 0.992, 0.6824], ["Y", 0.3187, 0.2676, 0.9353], ["Tb", 0.9794, 0.9036, 0.8037], ["O", 0.4911, 0.9744, 0.9611], ["Tb", 0.1973, 0.7321, 0.6771], ["O", 0.664, 0.222, 0.8709], ["Y", 0.5149, 0.2942, 0.868], ["Y", 0.6419, 0.6189, 0.9324], ["O", 0.0097, 0.0144, 0.959], ["Y", 0.3335, 0.9695, 0.9323], ["O", 0.371, 0.1493, 0.9022], ["O", 0.6404, 0.8764, 0.7106], ["O", 0.3301, 0.9475, 0.8451], ["O", 0.1743, 0.3543, 0.6529]]}, "definitions": "The barrier for holes is the channel's valence edge less the insulator's, and that for electrons is the insulator's conduction edge less the channel's. By our own rule, the glass's valence edge passes over one filled level for every 20 anions, which in oxides usually puts it 0.2 to 0.7 eV under the highest, and with nitrogen can put it further. Its conduction edge passes over up to as many empty levels that are spread over fewer than ten atoms.", "run_times": ["r²SCAN and HSE06 on the channel's crystal in our DFT code (4 atoms): 11 s on 16 vCPUs (Intel Xeon).", "melt, quench and vibrations of the glass with PET-MAD, 6 runs (95 atoms): 1,433 to 2,100 s each on 4 vCPUs (AMD EPYC).", "r²SCAN relaxation of the glass in our DFT code, 6 runs (95 atoms): 122 to 414 s each on 16 vCPUs (AMD EPYC, Intel Xeon).", "levels of the glass in our DFT code, once with HSE06 and twice with dielectric-dependent PBE0, 6 runs (95 atoms): 198 to 350 s each on 16 vCPUs (AMD EPYC, Intel Xeon).", "melt and quench of the insulator on the channel with PET-MAD, 10 runs (277 atoms): 621 to 1,674 s each on 16 vCPUs (AMD EPYC, Intel Xeon).", "r²SCAN relaxation of the stack in our DFT code, 10 runs (367 atoms): 305 to 1,172 s each on 16 vCPUs (AMD EPYC, Intel Xeon)."]}